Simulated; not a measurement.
{"formula": "Ag4TeCl2", "space_group": "Cc", "property": "Bader charges", "method": {"name": "r²SCAN+rVV10, with Bader's analysis of the density", "program": "our DFT code", "known_error": "In our tests on over 100 crystals, our DFT code's and VASP's mean charges of an element differed by 0.01 e in the median, and by about 0.3 e at most, in perchlorates, where our DFT code's match a calculation with all the electrons."}, "notes": ["Sites are numbered by element in the order of the structure's list, and are given only where an element's atoms differ by 0.05 e or more.", "A Bader charge is not an oxidation state: in a salt it's usually smaller, and in an alloy it also counts how the atoms share the space.", "Our own script averages the atoms' charges, and gives any maximum of the density on a bond between two like atoms of a non-metal or metalloid to those atoms.", "The values leave out spin–orbit coupling.", "The remaining notes are on the crystal's structure and ground state.", "r²SCAN+rVV10 puts Cu's and Ag's filled d levels too high, so such a compound's gap is typically 0.6 to 1.1 eV too narrow, and can close."], "caution": "The crystal's structure or ground state is in some doubt; see the notes after the results.", "values": {"mean_charges_e": {"Ag": 0.34, "Te": -0.16, "Cl": -0.6}, "charges_of_unlike_sites_e": {"Ag1": 0.21, "Ag2": 0.41, "Ag3": 0.36, "Ag4": 0.39}, "mean_basin_volumes_Å3": {"Ag": 20.0, "Te": 31.3, "Cl": 25.4}}, "structure": {"cell": {"a": 10.776, "b": 10.746, "c": 7.695, "beta": 133.31}, "sites": [["Ag", "4a", 0, 0.0266, 0], ["Ag", "4a", 0.0377, 0.2165, 0.4021], ["Ag", "4a", 0.2463, 0.4168, -0.0071], ["Ag", "4a", 0.2869, 0.0287, 0.5104], ["Te", "4a", 0.0739, 0.171, 0.786], ["Cl", "4a", 0.2997, 0.2667, 0.4464], ["Cl", "4a", 0.535, 0.0266, 0.9876]], "relaxed_in": "r²SCAN+rVV10", "starting_structure": "a calculated one from the Alexandria database"}, "ground_state": {"method": "r²SCAN+rVV10", "program": "our DFT code", "energy_above_hull_meV_per_atom": 25, "magnetic_order": "none"}, "notes_on_the_results": {"notes": ["The remaining notes are on the crystal's structure and ground state.", "The crystal's relaxation moved far from the starting structure."]}, "run_times": {"this_property": ["Our DFT code, r²SCAN+rVV10 single point with Bader charges (14 atoms, 5×5×5 k-mesh): 21 s on 16 vCPUs (Intel Xeon)."]}}